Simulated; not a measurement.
{"formula": "Ba4NiGa3", "space_group": "Pmm2", "property": "relaxed structure and formation energy", "method": {"name": "r²SCAN", "program": "dft", "known_error": "On alloys and other crystals with few anions or none in our tests, it missed measured formation enthalpies by 0.05 eV per atom and volumes by 1.5% on average. Its competing phases and elements may have used any of our builds. Put on one zero, their energies agreed within 0.13 meV per atom in nine of ten, but about one magnetic run in fifty ended in another state."}, "notes": ["A learned potential took the relaxation's first steps, and DFT finished it. No distortion of lower symmetry was looked for, except any that an order of spins or orbitals brings, so the crystal may be unstable against one.", "The hull is built from a list of measured and predicted phases of these elements, in the same method. Most of those were relaxed by a learned potential and then loosely by DFT, which in a few left the potential's cell as it was.", "In our tests the cohesive energies of 22 transition metals missed by 0.4 eV per atom on average, and a compound carries its elements' errors in proportion.", "The states at the Fermi level are averaged over about 0.1 eV.", "A label such as Ba1 counts that element's sites, in the structure's order.", "The formation energy is relative to bcc Ba, ferromagnetic fcc Ni and α-Ga.", "Our list of phases has no other structure of this formula, so none was compared."], "values": {"formation_energy_eV_per_atom": -0.329, "energy_above_hull_meV_per_atom": 62, "cohesive_energy_eV_per_atom": 2.99, "band_gap_eV": 0.0, "states_at_fermi_level_per_eV_per_atom": 0.73, "unenhanced_sommerfeld_coefficient_mJ_per_K2_per_mol_of_atoms": 1.72, "density_g_per_cm3": 5.14, "volume_Å3_per_atom": 32.97, "magnetic_order": "none", "dimensions_of_bonding": 3, "is_polar": true, "nearest_neighbours_Å": {"Ni–Ga": 2.34, "Ga–Ga": 2.53, "Ba–Ni": 3.16, "Ba–Ga": 3.26}, "neighbours": {"Ba1": "1 Ni at 3.45 Å, 6 Ga (2 at 3.52 and 4 at 3.71 Å) and 6 Ba (4 at 4.03 and 2 at 4.13 Å)", "Ba2": "2 Ni at 3.16 Å, 5 Ga (1 at 3.42 and 4 at 3.70 Å) and 6 Ba (2 at 3.90 and 4 at 4.19 Å)", "Ba3": "7 Ga (2 at 3.43, 1 at 3.55 and 4 at 3.66 Å) and 6 Ba (2 at 4.13 and 4 at 4.19 Å)", "Ba4": "3 Ga (1 at 3.26 and 2 at 3.27 Å), 4 Ni at 3.77 Å and 6 Ba (2 at 3.90 and 4 at 4.03 Å)", "Ni": "2 Ga at 2.34 Å (156° apart) and 7 Ba (2 at 3.16, 1 at 3.45 and 4 at 3.77 Å)", "Ga1 and Ga3": "2 Ga at 2.53 Å (129° apart) and 7 Ba at 3.26 to 3.71 Å", "Ga2": "2 Ni at 2.34 Å (156° apart) and 7 Ba (2 at 3.27, 1 at 3.55 and 4 at 3.70 Å)"}, "lowest_mixture_of_other_formulas": [{"formula": "Ba8Ga7", "space_group": "P2_13", "share_of_atoms": 0.67, "formation_energy_eV_per_atom": -0.468, "structure_is_from": "the Materials Project"}, {"formula": "Ba2Ni2Ga", "space_group": "R-3m", "share_of_atoms": 0.312, "formation_energy_eV_per_atom": -0.251, "structure_is_from": "Alexandria"}, {"formula": "Ba", "share_of_atoms": 0.018}], "energy_above_that_mixture_meV_per_atom": 62}, "structure": {"cell": {"a": 4.572, "b": 5.281, "c": 10.925}, "sites": [["Ba", "1a", 0, 0, 0], ["Ba", "1b", 0, 0.5, 0.4736], ["Ba", "1c", 0.5, 0, 0.6854], ["Ba", "1d", 0.5, 0.5, 0.1844], ["Ni", "1a", 0, 0, 0.3154], ["Ga", "1b", 0, 0.5, 0.7865], ["Ga", "1c", 0.5, 0, 0.3606], ["Ga", "1d", 0.5, 0.5, 0.8864]], "relaxed_in": "r²SCAN", "before_relaxation": {"source": "a calculated one from the Alexandria database", "space_group": "Pmm2", "cell": {"a": 4.577, "b": 5.22, "c": 11.406}, "sites": [["Ba", "1a", 0, 0, 0], ["Ba", "1b", 0, 0.5, 0.4802], ["Ba", "1c", 0.5, 0, 0.6963], ["Ba", "1d", 0.5, 0.5, 0.1945], ["Ni", "1a", 0, 0, 0.3123], ["Ga", "1b", 0, 0.5, 0.7911], ["Ga", "1c", 0.5, 0, 0.3762], ["Ga", "1d", 0.5, 0.5, 0.8978]]}}, "notes_on_the_results": {"notes": ["No lower state came from starting with parallel or opposed spins."]}, "run_times": {"relaxation_and_ground_state": ["The learned potential PET-OMat, first guess at the structure, which DFT may not use (8 atoms): 9 s on 4 vCPUs (AMD EPYC).", "r²SCAN single point, 9 runs (8 atoms): from 10 s (144 k-points, light settings) to 44 s (40 k-points, spin-polarised) on 4 vCPUs (AMD EPYC), summing to 4.6 min.", "r²SCAN single point, 2 runs (16 atoms, spin-polarised, light settings): 27 s (60 k-points) and 74 s (72 k-points) on 16 vCPUs (AMD EPYC).", "r²SCAN relaxation (8 atoms, 144 k-points, 6 steps): 14 s on 16 vCPUs (AMD EPYC).", "r²SCAN single point with band energies (8 atoms, 168 k-points, bands at 177 k-points): 14 s on 16 vCPUs (AMD EPYC).", "Together these used 53 vCPU-minutes."]}}